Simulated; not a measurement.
{"formula": "Ba3Er2O5Cl2", "space_group": "I4/mmm", "property": "electric field gradients and quadrupole couplings", "method": {"name": "r²SCAN", "program": "our DFT code", "known_error": "In our tests on 74 crystals, 83 quadrupole couplings of various elements lay typically 10% from the measured ones, and within 25% four times in five, though small ones can be far off."}, "notes": ["The gradients are for atoms at rest. Vzz is the tensor's principal value of largest size. A coupling is the size of eQVzz/h, for the isotope's tabulated quadrupole moment Q (Stone, IAEA, INDC(NDS)-0833, 2021). A site's number counts its element's sites in the structure's order.", "Any hyperfine field from the 4f moments of Er is left out.", "The remaining notes are on the crystal's structure and ground state.", "Er is calculated as trivalent, with its 4f electrons held in the core, so their moment and levels are left out. Its PAW file is pslibrary's, regenerated with an added f projector that was set by agreement with VASP.", "The gap in r²SCAN is usually too narrow, but the 4f levels that are left out, above all Pr's and Tb's, can really lie inside a wide gap, and make the real one narrower still."], "values": {"sites": {"Ba1": {"Vzz_1e21_V_per_m2": 1.35, "asymmetry": 0.0, "isotope": "137Ba", "quadrupole_coupling_size_MHz": 7.69, "highest_NQR_line_MHz": 3.84}, "Ba2": {"Vzz_1e21_V_per_m2": -0.21, "asymmetry": 0.0, "isotope": "137Ba", "quadrupole_coupling_size_MHz": 1.18, "highest_NQR_line_MHz": 0.592}, "Er": {"Vzz_1e21_V_per_m2": null}, "O1": {"Vzz_1e21_V_per_m2": -3.33, "asymmetry": 0.0, "isotope": "17O", "quadrupole_coupling_size_MHz": 2.06, "highest_NQR_line_MHz": 0.618}, "O2": {"Vzz_1e21_V_per_m2": -2.84, "asymmetry": 0.57, "isotope": "17O", "quadrupole_coupling_size_MHz": 1.76, "highest_NQR_line_MHz": 0.499}, "Cl": {"Vzz_1e21_V_per_m2": 1.2, "asymmetry": 0.0, "Vzz_axis": "along c (along its bonds to Ba and Er)", "isotope": "35Cl", "quadrupole_coupling_size_MHz": 2.37, "highest_NQR_line_MHz": 1.18}}}, "structure": {"cell": {"a": 4.386, "c": 24.819}, "sites": [["Ba", "2a", 0, 0, 0], ["Ba", "4e", 0, 0, 0.1612], ["Er", "4e", 0, 0, 0.4154], ["O", "2b", 0, 0, 0.5], ["O", "8g", 0, 0.5, 0.0956], ["Cl", "4e", 0, 0, 0.2954]], "relaxed_in": "r²SCAN", "starting_structure": "a calculated one from the Open Quantum Materials Database"}, "ground_state": {"method": "r²SCAN", "program": "our DFT code", "energy_above_hull_meV_per_atom": 0, "magnetic_order_without_4f_moments": "none"}, "notes_on_the_results": {"notes": ["In 10²¹ V/m², Vzz comes out as +26.1 (asymmetry 0.00) at Er. That isn't given as a value, since the 4f electrons are frozen as a round shell, which leaves out their own gradient.", "By Löwdin's projections, Cl's p orbital along the axis of Vzz holds 1.81 electrons, and the two across it 1.83 each on average. These counts move charge from anions to cations, so they compare only between sites with like neighbours, and to about 0.03 electron. In our tests an imbalance of under 0.2 electron followed the gradient poorly."]}, "run_times": {"this_property": ["Our DFT code, r²SCAN single point with electric field gradients (12 atoms, 144 k-points): 10 s on 4 vCPUs (AMD EPYC).", "Our DFT code, r²SCAN single point (12 atoms, 144 k-points): 11 s on 4 vCPUs (AMD EPYC).", "Together these used 84 vCPU-seconds."]}}